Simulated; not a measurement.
{"formula": "Co9Ge4B2", "space_group": "I-42m", "property": "orbital make-up of the electronic states", "method": {"name": "r²SCAN, with Löwdin's projections of the states", "program": "our DFT code", "known_error": "In our tests on 61 crystals, our DFT code and VASP agreed within 0.05 eV on a centre and 1 point on a share nine times in ten, but another choice of orbitals often changes a share by 10 to 60% of itself, and typically moves a centre by 0.1 eV, or by 0.3 for an early metal's d and 0.7 for a metal's p."}, "notes": ["Our DFT code projects the states on free atoms' orbitals, made orthogonal by Löwdin's method, and our own script averages over energy, so counts and shares are approximate.", "A shell's centre is the mean energy of the middle 80% of its filled states, over all its element's atoms, and its marks are the means around their 10% and 90% points. Its count includes its share of the bonds, so a formally empty shell has one too.", "Energies are from the Fermi level, and states are counted down to −12 eV, or −17 for Ge 4s, Ge 4p and B 2p. A shell may have gaps between its marks, so its centre is a mean and needn't be a level. Weight in a distant band can pull a mark far out, and the centre too.", "Densities of states are of both spins, and are converged to about 5%, except beside narrow peaks and in dips. Those at the Fermi level are averaged over about 0.1 eV, so beside a steep edge they take in its tail.", "The rest of the states lies in shells that aren't named, such as most elements' outer s, or in no orbital, as between the atoms. Most metals' empty p shells aren't projected on, so their neighbours' counts and shares take in part of that weight.", "The remaining notes are on the crystal's structure and ground state.", "r²SCAN puts the magnetic metals Cr, Fe and Co too low in energy beside many of their compounds, so one that has been made can seem unstable, most of all where that element is among its competing phases.", "r²SCAN can give a metal moments that are too large, or that the real one lacks, and can choose the wrong order."], "structure": {"cell": {"a": 8.666, "c": 4.269}, "sites": [["Co", "2a", 0, 0, 0], ["Co", "16j", 0.0756, 0.3006, 0.2422], ["Ge", "8i", 0.1539, 0.1539, 0.7013], ["B", "4c", 0, 0.5, 0]], "relaxed_in": "r²SCAN", "starting_structure": "a calculated one, made by putting other elements into a structure from the Materials Project or the Crystallography Open Database and relaxing it with the learned potential PET-OMat"}, "values": {"filled_shells": {"Co 3d": {"electrons_per_atom": 7.9, "centre_eV": -2.08, "lower_mark_eV": -4.5, "upper_mark_eV": -0.5}, "Ge 4s": {"electrons_per_atom": 1.4, "centre_eV": -9.65, "lower_mark_eV": -11.7, "upper_mark_eV": -5.1}, "Ge 4p": {"electrons_per_atom": 3.0, "centre_eV": -4.34, "lower_mark_eV": -7.6, "upper_mark_eV": -1.7}, "B 2p": {"electrons_per_atom": 2.7, "centre_eV": -5.11, "lower_mark_eV": -9.1, "upper_mark_eV": -2.1}}, "states_at_the_fermi_level_per_eV_per_atom": 0.4, "mean_states_per_eV_per_atom_in_ranges_from_the_fermi_level": {"−1.5 to 0 eV": 1.37, "−0.3 to 0 eV": 0.8, "0 to 0.3 eV": 0.29, "0 to 1.5 eV": 0.49}, "shares_at_the_fermi_level_percent": {"Co 3d": 81, "Ge 4p": 9, "B 2p": 4, "Ge 4s": 2, "the rest": 5}, "states_at_the_fermi_level_per_eV_per_atom_of_its_element": {"Co 3d": 0.54, "Ge 4s": 0.027, "Ge 4p": 0.13, "B 2p": 0.12}}, "ground_state": {"method": "r²SCAN", "program": "our DFT code", "energy_above_hull_meV_per_atom": 25, "magnetic_order": "ferromagnetic"}, "notes_on_the_results": {"notes": ["Within 1.5 eV of the Fermi level the density of states, per eV and atom and averaged over about 0.1 eV, is highest (2.03) at −1.20 eV. It stays above half of that from −2.38 to −0.33 eV. Within 1.5 eV of the Fermi level it is lowest (0.27) at +0.45 eV."]}, "run_times": {"this_property": ["Our DFT code, r²SCAN single point with density of states (15 atoms, 9×9×9 k-mesh, 17×17×17 k-mesh for the density of states, spin-polarised): 2.9 min on 16 vCPUs (AMD EPYC)."]}}